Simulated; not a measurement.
{"formula": "Ba2CuPoO6", "space_group": "Fm-3m", "property": "band gap", "method": {"name": "HSE06, without phonons or spin–orbit coupling", "program": "dft", "known_error": "In our tests HSE06 left no gap in two magnets that are measured to have one of about 1 eV or more."}, "notes": ["The calculation keeps the crystal's symmetry, so it could miss a gap that needs orbitals or charges to order, or atoms to pair.", "The remaining notes are on the crystal's structure and ground state.", "Nearly all the compounds of Po from which the hull is built are copies of like elements' compounds, so a missing competing phase is likelier than usual.", "Without a U, r²SCAN can turn an insulating oxide or halide with moments into a metal.", "r²SCAN can give a metal moments that are too large, or that the real one lacks, and can choose the wrong order."], "caution": "Some of these results are doubtful; see the notes after them.", "values": {"band_gap_eV": 0.0, "sizes_of_the_largest_moments_within_atomic_spheres_μB": {"Cu": 0.81}}, "structure": {"cell": {"a": 8.257}, "sites": [["Ba", "8c", 0.25, 0.25, 0.25], ["Cu", "4a", 0, 0, 0], ["Po", "4b", 0.5, 0.5, 0.5], ["O", "24e", 0.2467, 0, 0]], "relaxed_in": "r²SCAN", "starting_structure": "a calculated one, made by putting other elements into a structure from the Materials Project or the Crystallography Open Database, with its cell estimated from like compounds, by learned potentials and a fit to DFT's volumes"}, "ground_state": {"method": "r²SCAN", "program": "dft", "energy_above_hull_meV_per_atom": 0, "band_gap_eV": 0.0, "band_gap_with_spin_orbit_eV": 0.0, "magnetic_order": "ferromagnetic"}, "notes_on_the_results": {"notes": ["Neither spin has a gap at the Fermi level in HSE06.", "HSE06's state is the lower of two that were found with the d or f orbitals filled differently, by 1 meV per atom.", "The remaining notes are on the crystal's structure and ground state.", "The crystal's relaxation began in space group I4/m with 10 atoms in the primitive cell, and ended within 0.03 Å of the higher symmetry of space group Fm-3m."]}, "run_times": {"this_property": ["HSE06 single point with band energies, 2 runs (10 atoms, 5×5×5 k-mesh, bands at 6 k-points, spin-polarised): 84 s to 1.8 min each on 16 vCPUs (Intel Xeon).", "PBEsol+U single point, 3 runs (10 atoms, 16 k-points, spin-polarised): 8 to 29 s each on 4 vCPUs (Intel Xeon), summing to 47 s.", "PBEsol+U search for the lowest filling of the orbitals (10 atoms, 16 k-points, spin-polarised, light settings): 18 s on 4 vCPUs (Intel Xeon).", "Together these used 56 vCPU-minutes."]}}